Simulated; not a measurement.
{"formula": "Be3Al2Si6O18", "space_group": "P6/mcc", "property": "the elastic constants, and the bulk, shear and Young's moduli, in a hybrid", "method": {"name": "small strains in a hybrid, starting from the crystal as relaxed in r²SCAN0", "program": "dft", "run_in": "r²SCAN0", "as_run": ["The DFT code strained the relaxed crystal in r²SCAN0. Its stresses are corrected for a coarse k-mesh by runs of r²SCAN."], "in_general": "The crystal is strained slightly along each independent direction, in the hybrid that relaxed it and its own magnetic order. Each cell's atoms are relaxed on a coarse k-mesh, and r²SCAN's change of stress on a fine one corrects for that, except in a magnetic or correlated insulator, or where a strain nearly closes r²SCAN's gap. The moduli are Hill's means at 0 K. The DFT code relaxes the crystal and each strained cell's atoms, and gives the stresses. Our own scripts combine them and fit the constants."}, "notes": ["The DFT code strained the relaxed crystal in r²SCAN0. Its stresses are corrected for a coarse k-mesh by runs of r²SCAN."], "values": {"bulk_modulus_in_GPa": 196, "shear_modulus_in_GPa": 83, "Young's_modulus_in_GPa": 218}, "structure": {"cell": {"a": 9.163, "c": 9.165}, "sites": [["Be", "6f", 0.5, 0, 0.25], ["Al", "4c", "1/3", "2/3", 0.25], ["Si", "12l", 0.1159, 0.3882, 0], ["O", "12l", 0.0738, 0.763, 0], ["O", "24m", 0.1454, 0.4993, 0.1452]], "relaxed_in": "r²SCAN0", "starting_structure": "a measured one from the Crystallography Open Database"}, "notes_on_the_results": {"notes": ["Elastic constants in GPa (atoms relaxed under strains of about 1%, x along a and y in the plane of a and b): C₁₁ = 329, C₁₂ = 140, C₁₃ = 131, C₃₃ = 305, C₄₄ = 69.0.", "A polycrystal, by Hill's mean: bulk modulus 196 GPa, shear modulus 83.0 GPa, Young's modulus 218 GPa, Poisson's ratio 0.31.", "Held at the hybrid's lattice and not its own, and with its atoms relaxed, r²SCAN gives a bulk modulus of 198 GPa and a shear modulus of 78.8 GPa."]}, "run_times": {"this_calculation": ["r²SCAN relaxation in a fixed cell for the elastic constants, 5 runs (58 atoms, 4×4×4 k-mesh): from 63 s to 3.0 min (both of those: 6 steps) on 16 vCPUs, summing to 8.8 min.", "r²SCAN0 relaxation in a fixed cell for the elastic constants, 2 runs (58 atoms, 2×2×2 k-mesh, 3 steps): 3.4 to 3.6 min each on 16 vCPUs (AMD EPYC).", "r²SCAN0 relaxation in a fixed cell for the elastic constants, 2 runs (58 atoms, 2×2×2 k-mesh): 7.0 min (5 steps) and 9.8 min (6 steps) on 32 vCPUs (Intel Xeon).", "r²SCAN single point for the elastic constants, 4 runs (58 atoms, 2×2×2 k-mesh): 13 to 21 s each on 4 vCPUs (AMD EPYC), summing to 67 s.", "r²SCAN single point for the elastic constants, 4 runs (58 atoms, 4×4×4 k-mesh): 11 to 14 s each on 16 vCPUs, summing to 51 s.", "Together these used 14 vCPU-hours."]}}